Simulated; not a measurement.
{"material": "amorphous Hf₀.₈Pr₀.₂O₁.₆₃N₀.₁₈ on AlGaAs₂", "family": "amorphous insulators on silicon, germanium and other cubic channels", "design": {"channel": "AlGaAs2", "host": "Hf", "guest": "Pr", "share": 0.2, "nitrogen": 0.1}, "what": "one periodic stack of amorphous Hf₀.₈Pr₀.₂O₁.₆₃N₀.₁₈ and AlGaAs₂(001), with two interfaces", "formula": "Al24Ga24Hf36Pr9As40N9O84", "method": "A stack is periodic, with two abrupt interfaces on AlGaAs₂(001), and has no native oxide, interlayer, hydrogen or fixed charge. Both of the channel's faces end in Al and Ga. The insulator has just enough extra anions to take the electrons of the faces' cut bonds. The channel is an unstrained, ordered cell of eight atoms, and not a random alloy. The insulator was melted and quenched between the faces by the learned potential PET-MAD, with every mass set to 25 u, under restraints that keep the channel whole, its back bonds free of anions, the anions apart and the film unpolarised. Then r²SCAN relaxed it for up to about eight steps at one k-point, with the channel's inner planes held, and lined up the two sides by the potentials at their atoms. The insulator's edges are medians over 6 cells of the glass alone, which PET-MAD quenched and r²SCAN relaxed. They are from PBE0 with 1/ε∞ of exact exchange, in one snapshot of PET-MAD's zero-point and 300 K vibrations. The channel's edges are HSE06's at r²SCAN's lattice, with the valence edge raised as spin–orbit coupling raises r²SCAN's. The code is our DFT code, but for the channel's lattice and spin–orbit shift and the glass's ε∞, which are VASP's.", "check_against_measurements": {"summary": "This method failed its check, against internal photoemission from one group on 12 channels and photoemission from seven groups on silicon. Between channels, a change in the insulator's conduction edge over the channel's valence edge was 0.68 eV off (root mean square), where 0.5 was allowed and predicting no change gives 0.70. A change of insulator was 0.69 eV off for electrons, against 0.64, and 0.87 for holes, against 0.92. Without silica, both were about twice as far off as predicting no change. Against internal photoemission, the conduction edges of insulators other than silica lay 0.5 eV too low on silicon, on average, and 0.5 eV too high on germanium. Barriers for holes were 0.7 eV too high on average, and Al₂O₃'s and HfO₂'s on silicon 0.9 to 2.3 eV too high. Nine of the alloy channels weren't compared, SiGe among them. The channel's gap, which the barrier for electrons subtracts, is unchecked, as are the density, the permittivity and the bonds.", "properties": {}}, "known_limit": "Where our DFT code holds a lanthanide's 4f shell in the core, it uses pslibrary's PAW files with an added f projector. That projector was set by agreement with VASP, so a repeat in VASP isn't wholly independent.", "caveats": ["The potential feels no long-range field, and it sets where the ions near the interface end up, and so the interface's dipole. Melting eight pairs again in r²SCAN moved their mean barriers by up to 0.7 eV, and the standard errors leave that out.", "A stack has a gap if r²SCAN gives it over 0.3 eV at its one k-point. The others are averaged in, and the mean is unsound if they are the majority.", "The learned potential treated Pr as La. DFT has Pr with its 4f shell in the core, so the edges leave out any 4f levels.", "By our own rule, a cell is partly crystallised if its cations' strongest Bragg peak is over half a perfect crystal's. Glassy ones have 0.15 to 0.4 of it, and some lie between.", "The hybrid's gaps of these glasses can miss those of real films by about 2 eV either way. Silica's is 9.9 eV against a measured 8.9 (Afanas'ev and Stesmans, 2000)."], "this_stack": {"electron_barrier_ev": 1.339, "hole_barrier_ev": 2.116, "r2scan_gap_at_one_k_point_ev": 1.98}, "mean_of_all_stacks": {"electron_barrier_ev": 1.237, "hole_barrier_ev": 2.22, "percent_with_a_gap": 100.0}, "partly_crystallised": false, "strongest_bragg_peak_of_the_cations": 0.338, "mean_atom_of_the_channel_faces": {"bonds_to_insulator_anions": 2.062, "bonds_to_insulator_cations": 0.125, "bonds_along_the_face": 0.0, "share_with_under_four_bonds": 0.0}, "largest_force_left_ev_angstrom": 0.348, "quench_ps": 13.8, "structure_from_learned_potential": {"lattice_angstrom": [[11.347, 0.0, 0.0], [0.0, 11.347, 0.0], [0.0, 0.0, 30.61]], "sites_fractional": [["Al", 0.9411, 0.9764, 0.4691], ["Ga", 0.2588, 0.2615, 0.4551], ["Al", 0.0404, 0.5288, 0.4675], ["Ga", 0.2392, 0.7244, 0.4505], ["Al", 0.512, 0.0695, 0.4895], ["Ga", 0.7117, 0.2463, 0.471], ["Al", 0.4668, 0.4747, 0.4601], ["Ga", 0.7439, 0.7657, 0.4593], ["As", 0.1105, 0.3725, 0.4167], ["As", 0.384, 0.1142, 0.4211], ["As", 0.1163, 0.8852, 0.421], ["As", 0.3749, 0.6119, 0.4091], ["As", 0.6246, 0.3809, 0.418], ["As", 0.8478, 0.1187, 0.4201], ["As", 0.5996, 0.874, 0.4178], ["As", 0.8787, 0.6248, 0.4208], ["Al", 0.9856, 0.2393, 0.3725], ["Ga", 0.2505, 0.9988, 0.3721], ["Al", 0.9977, 0.7516, 0.3721], ["Ga", 0.2412, 0.4902, 0.3681], ["Al", 0.5013, 0.2476, 0.3723], ["Ga", 0.737, 0.99, 0.3714], ["Al", 0.4996, 0.746, 0.3684], ["Ga", 0.7542, 0.5027, 0.3721], ["As", 0.1246, 0.125, 0.3244], ["As", 0.3754, 0.375, 0.3244], ["As", 0.1246, 0.625, 0.3244], ["As", 0.3754, 0.875, 0.3244], ["As", 0.6246, 0.125, 0.3244], ["As", 0.8754, 0.375, 0.3244], ["As", 0.6246, 0.625, 0.3244], ["As", 0.8754, 0.875, 0.3244], ["Al", 0.0, 0.0, 0.278], ["Ga", 0.25, 0.25, 0.278], ["Al", 0.0, 0.5, 0.278], ["Ga", 0.25, 0.75, 0.278], ["Al", 0.5, 0.0, 0.278], ["Ga", 0.75, 0.25, 0.278], ["Al", 0.5, 0.5, 0.278], ["Ga", 0.75, 0.75, 0.278], ["As", 0.1246, 0.375, 0.2317], ["As", 0.3754, 0.125, 0.2317], ["As", 0.1246, 0.875, 0.2317], ["As", 0.3754, 0.625, 0.2317], ["As", 0.6246, 0.375, 0.2317], ["As", 0.8754, 0.125, 0.2317], ["As", 0.6246, 0.875, 0.2317], ["As", 0.8754, 0.625, 0.2317], ["Al", 0.0, 0.25, 0.1854], ["Ga", 0.25, 0.0, 0.1854], ["Al", 0.0, 0.75, 0.1854], ["Ga", 0.25, 0.5, 0.1854], ["Al", 0.5, 0.25, 0.1854], ["Ga", 0.75, 0.0, 0.1854], ["Al", 0.5, 0.75, 0.1854], ["Ga", 0.75, 0.5, 0.1854], ["As", 0.1246, 0.125, 0.139], ["As", 0.3754, 0.375, 0.139], ["As", 0.1246, 0.625, 0.139], ["As", 0.3754, 0.875, 0.139], ["As", 0.6246, 0.125, 0.139], ["As", 0.8754, 0.375, 0.139], ["As", 0.6246, 0.625, 0.139], ["As", 0.8754, 0.875, 0.139], ["Al", 0.0015, 0.0005, 0.0912], ["Ga", 0.2512, 0.2499, 0.0916], ["Al", 0.9996, 0.5018, 0.0937], ["Ga", 0.2486, 0.7526, 0.0936], ["Al", 0.5013, 0.9997, 0.0937], ["Ga", 0.7494, 0.252, 0.0929], ["Al", 0.4999, 0.5016, 0.0917], ["Ga", 0.7517, 0.7493, 0.0916], ["As", 0.1251, 0.3826, 0.0461], ["As", 0.3849, 0.1271, 0.0472], ["As", 0.1268, 0.8737, 0.0456], ["As", 0.3778, 0.6356, 0.0463], ["As", 0.6259, 0.376, 0.046], ["As", 0.8807, 0.135, 0.0441], ["As", 0.623, 0.8768, 0.0446], ["As", 0.8833, 0.629, 0.0462], ["Al", 0.9751, 0.2935, 0.9996], ["Ga", 0.2684, 0.9906, 0.0041], ["Al", 0.0214, 0.7352, 0.9968], ["Ga", 0.2334, 0.53, 0.0026], ["Al", 0.5208, 0.2357, 0.9987], ["Ga", 0.7326, 0.0251, 0.0039], ["Al", 0.4711, 0.783, 0.9984], ["Ga", 0.7632, 0.4955, 0.0034], ["O", 0.2393, 0.9964, 0.5933], ["Pr", 0.0066, 0.2899, 0.5356], ["O", 0.3746, 0.6739, 0.7031], ["O", 0.6231, 0.7543, 0.7498], ["O", 0.5407, 0.4801, 0.8868], ["O", 0.7678, 0.9878, 0.9455], ["O", 0.6969, 0.5673, 0.9571], ["N", 0.7626, 0.7439, 0.8835], ["Hf", 0.154, 0.839, 0.6197], ["O", 0.0248, 0.5967, 0.8048], ["O", 0.3656, 0.3696, 0.4764], ["Hf", 0.9024, 0.5894, 0.6398], ["O", 0.2325, 0.6589, 0.6151], ["O", 0.6263, 0.1379, 0.9755], ["O", 0.7917, 0.7256, 0.6705], ["Hf", 0.387, 0.3936, 0.9089], ["O", 0.7537, 0.9594, 0.6846], ["Hf", 0.0558, 0.9788, 0.7561], ["N", 0.5673, 0.6232, 0.6062], ["O", 0.2924, 0.9881, 0.8844], ["N", 0.2877, 0.4942, 0.9468], ["O", 0.2899, 0.4994, 0.5606], ["O", 0.5075, 0.9938, 0.6573], ["O", 0.8133, 0.8938, 0.6028], ["O", 0.0305, 0.2643, 0.9467], ["Hf", 0.279, 0.8275, 0.7156], ["O", 0.5164, 0.7383, 0.9456], ["O", 0.4314, 0.154, 0.6059], ["O", 0.7753, 0.0235, 0.8634], ["Hf", 0.5951, 0.4712, 0.6483], ["O", 0.7931, 0.6622, 0.7956], ["Hf", 0.1887, 0.4698, 0.6185], ["O", 0.5577, 0.7821, 0.6637], ["O", 0.0328, 0.0095, 0.8937], ["O", 0.023, 0.5039, 0.6042], ["O", 0.4257, 0.9017, 0.7395], ["O", 0.109, 0.8189, 0.6898], ["Pr", 0.4027, 0.3232, 0.5507], ["O", 0.997, 0.7797, 0.8675], ["O", 0.5409, 0.2256, 0.8723], ["O", 0.1224, 0.6373, 0.9731], ["O", 0.251, 0.7568, 0.8933], ["O", 0.7922, 0.6414, 0.5829], ["O", 0.9449, 0.8128, 0.9582], ["O", 0.9613, 0.0289, 0.6996], ["O", 0.5445, 0.1026, 0.7249], ["O", 0.3988, 0.7792, 0.5745], ["O", 0.517, 0.5132, 0.5117], ["O", 0.1541, 0.9468, 0.8093], ["Hf", 0.8645, 0.1647, 0.8339], ["Hf", 0.0528, 0.6895, 0.7515], ["N", 0.9607, 0.5915, 0.7052], ["O", 0.8167, 0.4514, 0.7446], ["Hf", 0.6417, 0.5483, 0.5543], ["O", 0.0355, 0.9715, 0.6242], ["O", 0.0502, 0.342, 0.7708], ["Hf", 0.6759, 0.3557, 0.7469], ["N", 0.17, 0.4116, 0.6835], ["Pr", 0.6527, 0.8616, 0.8225], ["Hf", 0.266, 0.6696, 0.5424], ["Hf", 0.6628, 0.1048, 0.9105], ["O", 0.2754, 0.496, 0.8625], ["O", 0.3226, 0.8522, 0.6491], ["Hf", 0.383, 0.0802, 0.7518], ["Pr", 0.1183, 0.1585, 0.6467], ["Hf", 0.6806, 0.7735, 0.617], ["Hf", 0.404, 0.1135, 0.8552], ["O", 0.6533, 0.7136, 0.5127], ["O", 0.5834, 0.4391, 0.7962], ["O", 0.5881, 0.3988, 0.5864], ["O", 0.2233, 0.0098, 0.7276], ["Hf", 0.9142, 0.375, 0.9072], ["Hf", 0.5921, 0.9088, 0.7122], ["Pr", 0.4603, 0.6113, 0.7696], ["Hf", 0.8086, 0.0796, 0.7343], ["O", 0.6802, 0.1724, 0.623], ["O", 0.3272, 0.1904, 0.8008], ["Hf", 0.5317, 0.1678, 0.6614], ["O", 0.7953, 0.4758, 0.8676], ["O", 0.4679, 0.0166, 0.8091], ["Hf", 0.9109, 0.8876, 0.659], ["Hf", 0.6242, 0.6376, 0.9075], ["O", 0.6275, 0.9723, 0.5034], ["Hf", 0.0031, 0.4094, 0.7172], ["O", 0.1427, 0.8023, 0.5538], ["O", 0.6171, 0.5375, 0.7148], ["O", 0.416, 0.9987, 0.5289], ["O", 0.1811, 0.3023, 0.5965], ["O", 0.7473, 0.2263, 0.7048], ["O", 0.5698, 0.2057, 0.5027], ["Hf", 0.8714, 0.8759, 0.9072], ["Pr", 0.7581, 0.0633, 0.5598], ["O", 0.8719, 0.3921, 0.9738], ["Hf", 0.1822, 0.5896, 0.9075], ["O", 0.6994, 0.9739, 0.7652], ["O", 0.3483, 0.2054, 0.6976], ["O", 0.5846, 0.8957, 0.5811], ["Hf", 0.4097, 0.6833, 0.6387], ["O", 0.2751, 0.2448, 0.886], ["O", 0.81, 0.2398, 0.5179], ["N", 0.9369, 0.0873, 0.7828], ["O", 0.2085, 0.2072, 0.51], ["O", 0.9601, 0.486, 0.5132], ["O", 0.9584, 0.8321, 0.758], ["Hf", 0.5191, 0.8324, 0.5219], ["Hf", 0.3393, 0.3826, 0.7003], ["Pr", 0.9566, 0.7065, 0.5391], ["O", 0.1942, 0.0823, 0.964], ["O", 0.0153, 0.5197, 0.8939], ["O", 0.9994, 0.0478, 0.5143], ["O", 0.4521, 0.2988, 0.9555], ["N", 0.1464, 0.634, 0.4904], ["N", 0.7766, 0.4496, 0.6459], ["Hf", 0.4154, 0.9712, 0.6019], ["O", 0.9662, 0.272, 0.6798], ["Hf", 0.8942, 0.6297, 0.8476], ["O", 0.7697, 0.2531, 0.8949], ["Pr", 0.2002, 0.0029, 0.5175], ["O", 0.3577, 0.768, 0.495], ["Hf", 0.818, 0.2747, 0.6435], ["Pr", 0.1995, 0.3577, 0.8141], ["Hf", 0.7651, 0.6289, 0.7325], ["O", 0.2211, 0.7269, 0.7643], ["O", 0.3714, 0.8851, 0.9729], ["O", 0.5041, 0.7499, 0.8615], ["Hf", 0.1328, 0.1533, 0.9135], ["Hf", 0.1407, 0.8878, 0.8663], ["O", 0.8655, 0.851, 0.4888], ["O", 0.9232, 0.2032, 0.598], ["O", 0.9986, 0.261, 0.8643], ["O", 0.3951, 0.4885, 0.648], ["Hf", 0.6548, 0.3605, 0.8492], ["O", 0.5262, 0.9934, 0.8956], ["O", 0.9905, 0.7443, 0.6198], ["N", 0.7374, 0.2556, 0.8009], ["O", 0.3437, 0.4451, 0.7596], ["Hf", 0.4122, 0.8491, 0.9053], ["O", 0.5414, 0.3374, 0.6898]]}, "structure_after_r2scan": {"lattice_angstrom": [[11.347, 0.0, 0.0], [0.0, 11.347, 0.0], [0.0, 0.0, 30.61]], "sites_fractional": [["Al", 0.9512, 0.9684, 0.4668], ["Ga", 0.2567, 0.2734, 0.458], ["Al", 0.0338, 0.5547, 0.4685], ["Ga", 0.2458, 0.7334, 0.4515], ["Al", 0.525, 0.0845, 0.4909], ["Ga", 0.7295, 0.2542, 0.4722], ["Al", 0.4758, 0.4696, 0.4621], ["Ga", 0.7445, 0.7623, 0.457], ["As", 0.1095, 0.3861, 0.4194], ["As", 0.3845, 0.1254, 0.4235], ["As", 0.1242, 0.8889, 0.4199], ["As", 0.3777, 0.6106, 0.412], ["As", 0.6313, 0.3799, 0.4176], ["As", 0.8543, 0.1192, 0.4216], ["As", 0.5989, 0.8756, 0.4185], ["As", 0.8772, 0.6279, 0.4176], ["Al", 0.9903, 0.2445, 0.3743], ["Ga", 0.2569, 0.0059, 0.3725], ["Al", 0.0002, 0.7546, 0.3713], ["Ga", 0.2432, 0.4934, 0.3692], ["Al", 0.503, 0.2499, 0.3726], ["Ga", 0.7385, 0.9922, 0.3725], ["Al", 0.4992, 0.7458, 0.3694], ["Ga", 0.7541, 0.5025, 0.3705], ["As", 0.1246, 0.125, 0.3244], ["As", 0.3754, 0.375, 0.3244], ["As", 0.1246, 0.625, 0.3244], ["As", 0.3754, 0.875, 0.3244], ["As", 0.6246, 0.125, 0.3244], ["As", 0.8754, 0.375, 0.3244], ["As", 0.6246, 0.625, 0.3244], ["As", 0.8754, 0.875, 0.3244], ["Al", 0.0, 0.0, 0.278], ["Ga", 0.25, 0.25, 0.278], ["Al", 0.0, 0.5, 0.278], ["Ga", 0.25, 0.75, 0.278], ["Al", 0.5, 0.0, 0.278], ["Ga", 0.75, 0.25, 0.278], ["Al", 0.5, 0.5, 0.278], ["Ga", 0.75, 0.75, 0.278], ["As", 0.1246, 0.375, 0.2317], ["As", 0.3754, 0.125, 0.2317], ["As", 0.1246, 0.875, 0.2317], ["As", 0.3754, 0.625, 0.2317], ["As", 0.6246, 0.375, 0.2317], ["As", 0.8754, 0.125, 0.2317], ["As", 0.6246, 0.875, 0.2317], ["As", 0.8754, 0.625, 0.2317], ["Al", 0.0, 0.25, 0.1854], ["Ga", 0.25, 0.0, 0.1854], ["Al", 0.0, 0.75, 0.1854], ["Ga", 0.25, 0.5, 0.1854], ["Al", 0.5, 0.25, 0.1854], ["Ga", 0.75, 0.0, 0.1854], ["Al", 0.5, 0.75, 0.1854], ["Ga", 0.75, 0.5, 0.1854], ["As", 0.1246, 0.125, 0.139], ["As", 0.3754, 0.375, 0.139], ["As", 0.1246, 0.625, 0.139], ["As", 0.3754, 0.875, 0.139], ["As", 0.6246, 0.125, 0.139], ["As", 0.8754, 0.375, 0.139], ["As", 0.6246, 0.625, 0.139], ["As", 0.8754, 0.875, 0.139], ["Al", 0.0024, 0.9999, 0.091], ["Ga", 0.2516, 0.2491, 0.0916], ["Al", 0.0002, 0.5005, 0.0934], ["Ga", 0.2498, 0.7524, 0.0933], ["Al", 0.5008, 0.9991, 0.0927], ["Ga", 0.7499, 0.2516, 0.093], ["Al", 0.5001, 0.5013, 0.0914], ["Ga", 0.7514, 0.7491, 0.0916], ["As", 0.1261, 0.3815, 0.0455], ["As", 0.3824, 0.1255, 0.0456], ["As", 0.1287, 0.8737, 0.0448], ["As", 0.3777, 0.6348, 0.0451], ["As", 0.6263, 0.3747, 0.0455], ["As", 0.8807, 0.134, 0.044], ["As", 0.6223, 0.8746, 0.0434], ["As", 0.8828, 0.6275, 0.0462], ["Al", 0.9772, 0.2899, 0.9994], ["Ga", 0.2696, 0.9875, 0.0008], ["Al", 0.0203, 0.7351, 0.9974], ["Ga", 0.2311, 0.531, 0.0016], ["Al", 0.5211, 0.2344, 0.9983], ["Ga", 0.7324, 0.0247, 0.0038], ["Al", 0.4717, 0.78, 0.9962], ["Ga", 0.765, 0.4929, 0.0028], ["O", 0.2601, 0.0201, 0.5969], ["Pr", 0.0202, 0.3356, 0.5376], ["O", 0.4048, 0.6791, 0.7], ["O", 0.6384, 0.7551, 0.7488], ["O", 0.544, 0.4751, 0.8852], ["O", 0.7709, 0.9896, 0.9456], ["O", 0.6991, 0.5644, 0.9559], ["N", 0.7678, 0.7442, 0.8841], ["Hf", 0.174, 0.8551, 0.6227], ["O", 0.0327, 0.6243, 0.8074], ["O", 0.3725, 0.3689, 0.4818], ["Hf", 0.9278, 0.5983, 0.6386], ["O", 0.251, 0.6719, 0.6158], ["O", 0.6271, 0.1378, 0.9749], ["O", 0.8084, 0.7294, 0.6694], ["Hf", 0.3872, 0.3922, 0.9088], ["O", 0.7659, 0.9732, 0.6825], ["Hf", 0.0647, 0.9789, 0.7509], ["N", 0.5903, 0.6297, 0.6039], ["O", 0.2954, 0.976, 0.873], ["N", 0.2858, 0.4927, 0.9461], ["O", 0.3186, 0.5211, 0.5596], ["O", 0.5272, 0.0035, 0.6583], ["O", 0.8383, 0.8977, 0.6014], ["O", 0.033, 0.2568, 0.9469], ["Hf", 0.3042, 0.827, 0.7161], ["O", 0.5173, 0.7329, 0.9434], ["O", 0.4752, 0.1665, 0.6057], ["O", 0.7772, 0.0186, 0.8634], ["Hf", 0.621, 0.4807, 0.6467], ["O", 0.8013, 0.6687, 0.7973], ["Hf", 0.2197, 0.4831, 0.6178], ["O", 0.579, 0.7906, 0.6613], ["O", 0.0375, 0.0064, 0.887], ["O", 0.0486, 0.5059, 0.6034], ["O", 0.4484, 0.9075, 0.7387], ["O", 0.1361, 0.8331, 0.6934], ["Pr", 0.4379, 0.3406, 0.5551], ["O", 0.0056, 0.7674, 0.8776], ["O", 0.5491, 0.223, 0.8711], ["O", 0.1204, 0.6386, 0.972], ["O", 0.2541, 0.7525, 0.8919], ["O", 0.817, 0.6524, 0.5825], ["O", 0.9364, 0.8202, 0.9633], ["O", 0.9698, 0.0433, 0.7003], ["O", 0.5715, 0.112, 0.725], ["O", 0.4164, 0.7932, 0.5739], ["O", 0.5457, 0.5048, 0.5111], ["O", 0.1217, 0.872, 0.8004], ["Hf", 0.8737, 0.1576, 0.8346], ["Hf", 0.0728, 0.7053, 0.7533], ["N", 0.9849, 0.6009, 0.706], ["O", 0.838, 0.4585, 0.7451], ["Hf", 0.6702, 0.5569, 0.5517], ["O", 0.0553, 0.9832, 0.6292], ["O", 0.0737, 0.3716, 0.7727], ["Hf", 0.6977, 0.3627, 0.7451], ["N", 0.1921, 0.4122, 0.6807], ["Pr", 0.6643, 0.8583, 0.8219], ["Hf", 0.2779, 0.6862, 0.5424], ["Hf", 0.665, 0.1029, 0.91], ["O", 0.2768, 0.4955, 0.8624], ["O", 0.3444, 0.8626, 0.6501], ["Hf", 0.4065, 0.085, 0.7499], ["Pr", 0.1454, 0.1809, 0.6434], ["Hf", 0.7022, 0.7824, 0.6148], ["Hf", 0.4148, 0.1075, 0.8539], ["O", 0.6613, 0.7201, 0.513], ["O", 0.6, 0.4385, 0.7944], ["O", 0.6232, 0.4064, 0.5862], ["O", 0.2421, 0.0063, 0.7374], ["Hf", 0.9165, 0.3695, 0.9073], ["Hf", 0.6131, 0.9094, 0.7115], ["Pr", 0.4787, 0.614, 0.7665], ["Hf", 0.8179, 0.0898, 0.7359], ["O", 0.7271, 0.1704, 0.6181], ["O", 0.3441, 0.1866, 0.7999], ["Hf", 0.5863, 0.1686, 0.6595], ["O", 0.797, 0.4746, 0.8679], ["O", 0.492, 0.0192, 0.8085], ["Hf", 0.9266, 0.894, 0.6629], ["Hf", 0.6278, 0.6332, 0.9062], ["O", 0.6415, 0.9864, 0.503], ["Hf", 0.0298, 0.4207, 0.7165], ["O", 0.1621, 0.8239, 0.5567], ["O", 0.6413, 0.5395, 0.7139], ["O", 0.4265, 0.0117, 0.5285], ["O", 0.232, 0.3176, 0.5943], ["O", 0.7568, 0.2327, 0.7], ["O", 0.5868, 0.2191, 0.5043], ["Hf", 0.8762, 0.8758, 0.9091], ["Pr", 0.79, 0.0621, 0.5544], ["O", 0.8744, 0.3884, 0.9736], ["Hf", 0.1799, 0.5885, 0.9064], ["O", 0.7197, 0.9714, 0.7644], ["O", 0.352, 0.2047, 0.7], ["O", 0.6034, 0.9061, 0.5799], ["Hf", 0.4322, 0.692, 0.6354], ["O", 0.28, 0.2427, 0.8838], ["O", 0.837, 0.2521, 0.5174], ["N", 0.9523, 0.0828, 0.7842], ["O", 0.1755, 0.2152, 0.5069], ["O", 0.949, 0.5219, 0.5145], ["O", 0.9512, 0.8348, 0.7386], ["Hf", 0.5314, 0.8447, 0.5206], ["Hf", 0.3635, 0.3791, 0.697], ["Pr", 0.9705, 0.7445, 0.541], ["O", 0.2009, 0.0709, 0.9568], ["O", 0.0152, 0.5143, 0.8939], ["O", 0.9946, 0.0082, 0.5196], ["O", 0.4519, 0.2992, 0.9553], ["N", 0.1466, 0.652, 0.4929], ["N", 0.8044, 0.4559, 0.646], ["Hf", 0.438, 0.9872, 0.6024], ["O", 0.9847, 0.2749, 0.6849], ["Hf", 0.899, 0.6292, 0.8504], ["O", 0.7742, 0.2499, 0.8934], ["Pr", 0.2034, 0.0194, 0.5219], ["O", 0.3694, 0.7762, 0.4945], ["Hf", 0.8516, 0.2832, 0.6423], ["Pr", 0.2356, 0.3597, 0.8095], ["Hf", 0.7903, 0.6366, 0.733], ["O", 0.2515, 0.7051, 0.7595], ["O", 0.3728, 0.8809, 0.9703], ["O", 0.5094, 0.7481, 0.8584], ["Hf", 0.1333, 0.1528, 0.9096], ["Hf", 0.1417, 0.8752, 0.8625], ["O", 0.8667, 0.8461, 0.4841], ["O", 0.9732, 0.2287, 0.5992], ["O", 0.0033, 0.2556, 0.8651], ["O", 0.414, 0.4934, 0.6443], ["Hf", 0.6616, 0.3579, 0.848], ["O", 0.5253, 0.9925, 0.8966], ["O", 0.0147, 0.7548, 0.6235], ["N", 0.7538, 0.2524, 0.7981], ["O", 0.3696, 0.4396, 0.7564], ["Hf", 0.4144, 0.8439, 0.9025], ["O", 0.5554, 0.3396, 0.6838]]}, "definitions": "The barrier for holes is the channel's valence edge less the insulator's, and that for electrons is the insulator's conduction edge less the channel's. By our own rule, the glass's valence edge passes over one filled level for every 20 anions, which in oxides usually puts it 0.2 to 0.7 eV under the highest, and with nitrogen can put it further. Its conduction edge passes over up to as many empty levels that are spread over fewer than ten atoms.", "run_times": ["r²SCAN and HSE06 on the channel's crystal in our DFT code (8 atoms): 41 s on 16 vCPUs (AMD EPYC).", "melt, quench and vibrations of the glass with PET-MAD, 6 runs (98 atoms): 1,016 to 1,277 s each on 4 vCPUs (Intel Xeon).", "r²SCAN relaxation of the glass in our DFT code, 6 runs (98 atoms): 283 to 910 s each on 16 vCPUs (AMD EPYC, Intel Xeon).", "levels of the glass in our DFT code, once with HSE06 and twice with dielectric-dependent PBE0, 6 runs (98 atoms): 601 to 1,090 s each on 16 vCPUs (Intel Xeon).", "melt and quench of the insulator on the channel with PET-MAD, 10 runs (226 atoms): 621 to 1,468 s each on 16 vCPUs (AMD EPYC, Intel Xeon).", "r²SCAN relaxation of the stack in our DFT code, 10 runs (226 atoms): 269 to 1,190 s each on 16 vCPUs (AMD EPYC, Intel Xeon)."]}